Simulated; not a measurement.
{"formula": "La4Ru2Cu", "space_group": "Cm", "property": "electric field gradients and quadrupole couplings", "method": {"name": "r²SCAN", "program": "dft", "known_error": "In our tests on 74 crystals, 83 quadrupole couplings of various elements lay typically 10% from the measured ones, and within 25% four times in five, though small ones can be far off."}, "notes": ["The gradients are for atoms at rest. Vzz is the tensor's principal value of largest size. A coupling is the size of eQVzz/h, for the isotope's tabulated quadrupole moment Q (Stone, IAEA, INDC(NDS)-0833, 2021). A site's number counts its element's sites in the structure's order."], "caution": "Some of these results are doubtful; see the notes after them.", "values": {"sites": {"La1": {"Vzz_1e21_V_per_m2": 1.29, "asymmetry": 0.2, "isotope": "139La", "quadrupole_coupling_size_MHz": 6.41, "highest_NQR_line_MHz": 1.37}, "La2": {"Vzz_1e21_V_per_m2": -8.44, "asymmetry": 0.01, "isotope": "139La", "quadrupole_coupling_size_MHz": 42.0, "highest_NQR_line_MHz": 9.01}, "La3": {"Vzz_1e21_V_per_m2": -7.03, "asymmetry": 0.23, "isotope": "139La", "quadrupole_coupling_size_MHz": 35.0, "highest_NQR_line_MHz": 7.46}, "La4": {"Vzz_1e21_V_per_m2": -4.08, "asymmetry": 0.22, "isotope": "139La", "quadrupole_coupling_size_MHz": 20.3, "highest_NQR_line_MHz": 4.33}, "La5": {"Vzz_1e21_V_per_m2": -5.21, "asymmetry": 0.69, "isotope": "139La", "quadrupole_coupling_size_MHz": 26.0, "highest_NQR_line_MHz": 5.29}, "La6": {"Vzz_1e21_V_per_m2": 5.94, "asymmetry": 0.86, "isotope": "139La", "quadrupole_coupling_size_MHz": 29.6, "highest_NQR_line_MHz": 5.83}, "Ru1": {"Vzz_1e21_V_per_m2": 8.11, "asymmetry": 0.62, "isotope": "101Ru", "quadrupole_coupling_size_MHz": 90.2, "highest_NQR_line_MHz": 25.4}, "Ru2": {"Vzz_1e21_V_per_m2": -5.31, "asymmetry": 0.53, "isotope": "101Ru", "quadrupole_coupling_size_MHz": 59.0, "highest_NQR_line_MHz": 16.9}, "Ru3": {"Vzz_1e21_V_per_m2": -8.22, "asymmetry": 0.2, "isotope": "101Ru", "quadrupole_coupling_size_MHz": 91.4, "highest_NQR_line_MHz": 27.2}, "Cu1": {"Vzz_1e21_V_per_m2": -2.64, "asymmetry": 0.1, "Vzz_axis": "at 84° to its shortest bond (to La)", "isotope": "63Cu", "quadrupole_coupling_size_MHz": 14.1, "highest_NQR_line_MHz": 7.05}, "Cu2": {"Vzz_1e21_V_per_m2": 4.04, "asymmetry": 0.32, "Vzz_axis": "at 87° to its shortest bond (to Ru)", "isotope": "63Cu", "quadrupole_coupling_size_MHz": 21.5, "highest_NQR_line_MHz": 10.9}}}, "structure": {"cell": {"a": 12.345, "b": 8.504, "c": 7.814, "beta": 111.25}, "sites": [["La", "2a", 0, 0, 0], ["La", "2a", 0.0026, 0, 0.4771], ["La", "2a", 0.4885, 0, 0.4655], ["La", "2a", 0.504, 0, 0.0058], ["La", "4b", 0.2273, 0.2355, 0.3637], ["La", "4b", 0.242, 0.2257, 0.8656], ["Ru", "2a", 0.2589, 0, 0.121], ["Ru", "2a", 0.286, 0, 0.6414], ["Ru", "4b", 0.4524, 0.2488, 0.2193], ["Cu", "2a", 0.7842, 0, 0.6415], ["Cu", "2a", 0.7917, 0, 0.1344]], "relaxed_in": "r²SCAN", "starting_structure": "a calculated one from the Alexandria database"}, "ground_state": {"method": "r²SCAN", "program": "dft", "energy_above_hull_meV_per_atom": 75, "magnetic_order": "none"}, "notes_on_the_results": {"notes": ["By Löwdin's projections, Cu1's d orbitals hold 9.73 electrons, and dxy + dx²−y² − (dxz + dyz)/2 − dz² is −0.01, with z along the axis of Vzz; Cu2's d orbitals hold 9.71 electrons, and dxy + dx²−y² − (dxz + dyz)/2 − dz² is −0.01, with z along the axis of Vzz. These counts move charge from anions to cations, so they compare only between sites with like neighbours, and to about 0.03 electron. A positive imbalance makes Vzz more positive, but uneven p orbitals, which aren't counted, often outweigh it.", "At La1, La2, La3, La4, La5, La6, Ru1, Ru2 and Ru3, a coarser mesh of k-points may change the gradient by up to a quarter, or by 0.04 × 10²¹ V/m² where it is small.", "Where the asymmetry is near 1, Vzz's sign and axis say little."]}, "run_times": {"this_property": ["r²SCAN single point with electric field gradients, 2 runs (14 atoms): 51 s (240 k-points) and 99 s (540 k-points) on 16 vCPUs (Intel Xeon).", "r²SCAN single point (14 atoms, 240 k-points): 35 s on 16 vCPUs (AMD EPYC).", "Together these used 49 vCPU-minutes."]}}